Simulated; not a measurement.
{"formula": "NiMn3Sn2(PO4)6", "space_group": "P1", "property": "electric field gradients and quadrupole couplings", "method": {"name": "r²SCAN+U (U = 2.4 eV on Ni and 1.7 eV on Mn)", "program": "our DFT code", "known_error": "In our tests on 74 crystals, none a known magnet or with a U, 83 quadrupole couplings lay typically 10% from the measured ones, but small ones can be far off, and in four salts with nearly degenerate d orbitals Fe's Mössbauer splittings were mostly 1.6 to 3 times too large."}, "notes": ["The gradients are for atoms at rest. Vzz is the tensor's principal value of largest size. A coupling is the size of eQVzz/h, for the isotope's tabulated quadrupole moment Q (Stone, IAEA, INDC(NDS)-0833, 2021). A site's number counts its element's sites in the structure's order.", "Spin–orbit coupling is left out, which can move the gradients at and beside Sn. In our tests it moved some heavy elements' by next to nothing, and Bi's in Bi₂Se₃ by over half.", "The gradient at Ni is less sure than the known error says. In our repeats of gradients over 0.3 × 10²¹ V/m² that passed our other checks, our DFT code's and VASP's sizes differed by over a quarter at 17 of 48 sites of Ni and 12 of 44 of Ir, against 4% of all others.", "The gradients are those of the magnetic state, whose order, uneven filling of the orbitals or slight distortion can give a site a gradient or an asymmetry that the structure's symmetry forbids. Where it makes a site's atoms differ, the largest is given. An NQR line leaves out the hyperfine field of that order, which would split it.", "The remaining notes are on the crystal's structure and ground state.", "In our tests on oxides, the gap in r²SCAN with a U missed measured ones by 0.5 eV on average, and was about as often too wide as too narrow.", "r²SCAN+U can choose the wrong magnetic order, or give one to a crystal that really has none.", "With a U, an order of the d orbitals can distort a crystal far more than it really does."], "caution": "Some of these results are doubtful; see the notes after them.", "structure": {"cell": {"a": 8.301, "b": 8.436, "c": 8.547, "alpha": 61.14, "beta": 62.31, "gamma": 62.08}, "sites": [["Ni", "1a", 0, 0, 0], ["Mn", "1a", 0.3121, 0.2892, 0.2994], ["Mn", "1a", 0.5038, 0.4938, 0.4952], ["Mn", "1a", 0.7977, 0.793, 0.7981], ["Sn", "1a", 0.1506, 0.1449, 0.1477], ["Sn", "1a", 0.6505, 0.6431, 0.6471], ["P", "1a", 0.1026, 0.6904, 0.3919], ["P", "1a", 0.1946, 0.6031, 0.8989], ["P", "1a", 0.399, 0.0907, 0.7008], ["P", "1a", 0.6011, 0.8896, 0.1983], ["P", "1a", 0.7059, 0.3923, 0.0878], ["P", "1a", 0.8995, 0.1907, 0.5991], ["O", "1a", 0.0444, 0.2077, 0.3971], ["O", "1a", 0.0478, 0.6488, 0.812], ["O", "1a", 0.088, 0.8965, 0.2451], ["O", "1a", 0.1378, 0.5454, 0.319], ["O", "1a", 0.1558, 0.751, 0.9698], ["O", "1a", 0.2066, 0.3968, 0.0465], ["O", "1a", 0.2553, 0.0741, 0.9023], ["O", "1a", 0.2568, 0.6423, 0.4715], ["O", "1a", 0.33, 0.1074, 0.559], ["O", "1a", 0.3956, 0.042, 0.2162], ["O", "1a", 0.4021, 0.5801, 0.7508], ["O", "1a", 0.4696, 0.2529, 0.6446], ["O", "1a", 0.5617, 0.3254, 0.0999], ["O", "1a", 0.5641, 0.889, 0.7207], ["O", "1a", 0.5763, 0.7295, 0.4046], ["O", "1a", 0.6396, 0.8151, 0.0534], ["O", "1a", 0.6581, 0.457, 0.2435], ["O", "1a", 0.7308, 0.5553, 0.8855], ["O", "1a", 0.7357, 0.3954, 0.5767], ["O", "1a", 0.7507, 0.9566, 0.1747], ["O", "1a", 0.8218, 0.0366, 0.6483], ["O", "1a", 0.8976, 0.7103, 0.5422], ["O", "1a", 0.9112, 0.2413, 0.071], ["O", "1a", 0.9656, 0.1669, 0.7463]], "relaxed_in": "r²SCAN+U (U = 2.4 eV on Ni and 1.7 eV on Mn)", "starting_structure": "a calculated one from the Alexandria database"}, "values": {"sites": {"Ni": {"Vzz_1e21_V_per_m2": -2.0, "asymmetry": 0.66, "isotope": "61Ni", "quadrupole_coupling_size_MHz": 7.84, "highest_NQR_line_MHz": 4.2}, "Mn1": {"Vzz_1e21_V_per_m2": 5.46, "asymmetry": 0.04, "Vzz_axis": "at 81° to its shortest bond (to O)", "isotope": "55Mn", "quadrupole_coupling_size_MHz": 43.6, "highest_NQR_line_MHz": 13.1}, "Mn2": {"Vzz_1e21_V_per_m2": -8.56, "asymmetry": 0.2, "Vzz_axis": "towards a neighbouring O", "isotope": "55Mn", "quadrupole_coupling_size_MHz": 68.3, "highest_NQR_line_MHz": 20.3}, "Mn3": {"Vzz_1e21_V_per_m2": -7.89, "asymmetry": 0.28, "Vzz_axis": "towards a neighbouring O", "isotope": "55Mn", "quadrupole_coupling_size_MHz": 62.9, "highest_NQR_line_MHz": 18.6}, "Sn1": {"Vzz_1e21_V_per_m2": 7.76, "asymmetry": 0.75}, "Sn2": {"Vzz_1e21_V_per_m2": -10.9, "asymmetry": 0.94}, "P1": {"Vzz_1e21_V_per_m2": -3.63, "asymmetry": 0.78}, "P2": {"Vzz_1e21_V_per_m2": -3.82, "asymmetry": 0.81}, "P3": {"Vzz_1e21_V_per_m2": -3.98, "asymmetry": 0.77}, "P4": {"Vzz_1e21_V_per_m2": -4.97, "asymmetry": 0.85}, "P5": {"Vzz_1e21_V_per_m2": -4.74, "asymmetry": 0.83}, "P6": {"Vzz_1e21_V_per_m2": -4.26, "asymmetry": 0.84}, "O1": {"Vzz_1e21_V_per_m2": 12.5, "asymmetry": 0.47, "isotope": "17O", "quadrupole_coupling_size_MHz": 7.73, "highest_NQR_line_MHz": 2.23}, "O2": {"Vzz_1e21_V_per_m2": 11.0, "asymmetry": 0.26, "isotope": "17O", "quadrupole_coupling_size_MHz": 6.82, "highest_NQR_line_MHz": 2.02}, "O3": {"Vzz_1e21_V_per_m2": 12.0, "asymmetry": 0.65, "isotope": "17O", "quadrupole_coupling_size_MHz": 7.41, "highest_NQR_line_MHz": 2.08}, "O4": {"Vzz_1e21_V_per_m2": 9.06, "asymmetry": 0.17, "isotope": "17O", "quadrupole_coupling_size_MHz": 5.61, "highest_NQR_line_MHz": 1.67}, "O5": {"Vzz_1e21_V_per_m2": 10.3, "asymmetry": 0.15, "isotope": "17O", "quadrupole_coupling_size_MHz": 6.36, "highest_NQR_line_MHz": 1.9}, "O6": {"Vzz_1e21_V_per_m2": 12.8, "asymmetry": 0.45, "isotope": "17O", "quadrupole_coupling_size_MHz": 7.95, "highest_NQR_line_MHz": 2.3}, "O7": {"Vzz_1e21_V_per_m2": 11.7, "asymmetry": 0.66, "isotope": "17O", "quadrupole_coupling_size_MHz": 7.22, "highest_NQR_line_MHz": 2.02}, "O8": {"Vzz_1e21_V_per_m2": 11.6, "asymmetry": 0.21, "isotope": "17O", "quadrupole_coupling_size_MHz": 7.15, "highest_NQR_line_MHz": 2.13}, "O9": {"Vzz_1e21_V_per_m2": 8.93, "asymmetry": 0.27, "isotope": "17O", "quadrupole_coupling_size_MHz": 5.53, "highest_NQR_line_MHz": 1.64}, "O10": {"Vzz_1e21_V_per_m2": 12.3, "asymmetry": 0.52, "isotope": "17O", "quadrupole_coupling_size_MHz": 7.62, "highest_NQR_line_MHz": 2.18}, "O11": {"Vzz_1e21_V_per_m2": 12.8, "asymmetry": 0.57, "isotope": "17O", "quadrupole_coupling_size_MHz": 7.91, "highest_NQR_line_MHz": 2.25}, "O12": {"Vzz_1e21_V_per_m2": 11.7, "asymmetry": 0.19, "isotope": "17O", "quadrupole_coupling_size_MHz": 7.24, "highest_NQR_line_MHz": 2.16}, "O13": {"Vzz_1e21_V_per_m2": 8.45, "asymmetry": 0.34, "isotope": "17O", "quadrupole_coupling_size_MHz": 5.23, "highest_NQR_line_MHz": 1.54}, "O14": {"Vzz_1e21_V_per_m2": -11.6, "asymmetry": 0.78, "isotope": "17O", "quadrupole_coupling_size_MHz": 7.19, "highest_NQR_line_MHz": 1.97}, "O15": {"Vzz_1e21_V_per_m2": -12.1, "asymmetry": 0.67, "isotope": "17O", "quadrupole_coupling_size_MHz": 7.47, "highest_NQR_line_MHz": 2.09}, "O16": {"Vzz_1e21_V_per_m2": 9.39, "asymmetry": 0.17, "isotope": "17O", "quadrupole_coupling_size_MHz": 5.81, "highest_NQR_line_MHz": 1.73}, "O17": {"Vzz_1e21_V_per_m2": 9.81, "asymmetry": 0.14, "isotope": "17O", "quadrupole_coupling_size_MHz": 6.07, "highest_NQR_line_MHz": 1.81}, "O18": {"Vzz_1e21_V_per_m2": -11.7, "asymmetry": 0.74, "isotope": "17O", "quadrupole_coupling_size_MHz": 7.23, "highest_NQR_line_MHz": 2.0}, "O19": {"Vzz_1e21_V_per_m2": -12.1, "asymmetry": 0.67, "isotope": "17O", "quadrupole_coupling_size_MHz": 7.47, "highest_NQR_line_MHz": 2.09}, "O20": {"Vzz_1e21_V_per_m2": 9.67, "asymmetry": 0.29, "isotope": "17O", "quadrupole_coupling_size_MHz": 5.98, "highest_NQR_line_MHz": 1.77}, "O21": {"Vzz_1e21_V_per_m2": 11.1, "asymmetry": 0.24, "isotope": "17O", "quadrupole_coupling_size_MHz": 6.87, "highest_NQR_line_MHz": 2.04}, "O22": {"Vzz_1e21_V_per_m2": 12.8, "asymmetry": 0.53, "isotope": "17O", "quadrupole_coupling_size_MHz": 7.9, "highest_NQR_line_MHz": 2.26}, "O23": {"Vzz_1e21_V_per_m2": 11.5, "asymmetry": 0.74, "isotope": "17O", "quadrupole_coupling_size_MHz": 7.09, "highest_NQR_line_MHz": 1.96}, "O24": {"Vzz_1e21_V_per_m2": 10.1, "asymmetry": 0.24, "isotope": "17O", "quadrupole_coupling_size_MHz": 6.23, "highest_NQR_line_MHz": 1.85}}}, "ground_state": {"method": "r²SCAN+U", "program": "our DFT code", "energy_above_hull_meV_per_atom": 109, "magnetic_order": "antiferromagnetic"}, "notes_on_the_results": {"notes": ["By Löwdin's projections, Mn1's d orbitals hold 5.19 electrons, and dxy + dx²−y² − (dxz + dyz)/2 − dz² is +0.02, with z along the axis of Vzz; Mn2's d orbitals hold 4.95 electrons, and dxy + dx²−y² − (dxz + dyz)/2 − dz² is −0.47, with z along the axis of Vzz; Mn3's d orbitals hold 4.97 electrons, and dxy + dx²−y² − (dxz + dyz)/2 − dz² is −0.44, with z along the axis of Vzz. These counts move charge from anions to cations, so they compare only between sites with like neighbours, and to about 0.03 electron. A positive imbalance makes Vzz more positive, but uneven p orbitals, which aren't counted, often outweigh it.", "Where the asymmetry is near 1, Vzz's sign and axis say little.", "The remaining notes are on the crystal's structure and ground state.", "The crystal's relaxation began in space group R3 with 36 atoms in the primitive cell, and didn't keep that symmetry.", "The electrons with a U may settle in several states, and this is the lowest that a search found in this cell."]}, "run_times": {"this_property": ["Our DFT code, r²SCAN+U single point with electric field gradients (72 atoms, 72 k-points, spin-polarised): 13 min on 16 vCPUs (AMD EPYC).", "Our DFT code, r²SCAN+U single point (72 atoms, 72 k-points, spin-polarised): 3.6 min on 32 vCPUs (AMD EPYC).", "Together these used 5.5 vCPU-hours."]}}